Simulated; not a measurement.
{"formula": "HfO2", "space_group": "P4_2/mnm", "property": "orbital make-up of the electronic states", "method": {"name": "r²SCAN, with Löwdin's projections of the states", "program": "our DFT code", "known_error": "In our tests on 61 crystals, our DFT code and VASP agreed within 0.05 eV on a centre and 1 point on a share nine times in ten, but another choice of orbitals often changes a share by 10 to 60% of itself, and typically moves a centre by 0.1 eV, or by 0.3 for an early metal's d and 0.7 for a metal's p."}, "notes": ["Our DFT code projects the states on free atoms' orbitals, made orthogonal by Löwdin's method, and our own script averages over energy, so counts and shares are approximate.", "A shell's centre is the mean energy of the middle 80% of its filled states, over all its element's atoms, and its marks are the means around their 10% and 90% points. Its count includes its share of the bonds, so a formally empty shell has one too.", "What a shell has below the lowest energy that is counted, as in the 2s bands of N, O and F, is left out, so its count can be short.", "Energies are from the valence-band top, and states are counted down to −12 eV. A shell may have gaps between its marks, so its centre is a mean and needn't be a level. Weight in a distant band can pull a mark far out, and the centre too.", "The shares of the highest filled and the lowest empty state are means over any states that are degenerate with them. Those within 0.3 eV can differ, since a flatter band nearby can outweigh that state.", "The rest of the states lies in shells that aren't named, such as most elements' outer s, or in no orbital, as between the atoms. Most metals' empty p shells aren't projected on, so their neighbours' counts and shares take in part of that weight.", "These states are calculated without spin–orbit coupling, which would split Hf 5d.", "The remaining notes are on the crystal's structure and ground state.", "The gap in r²SCAN is typically 20 to 30% too narrow, by our tests."], "values": {"filled_shells": {"Hf 5d": {"electrons_per_atom": 1.6, "centre_eV": -3.34, "lower_mark_eV": -4.5, "upper_mark_eV": -1.5}, "O 2p": {"electrons_per_atom": 5.0, "centre_eV": -2.33, "lower_mark_eV": -4.2, "upper_mark_eV": -0.8}}, "shares_within_0.3_eV_of_the_valence_band_top_percent": {"O 2p": 99, "the rest": 1}, "shares_within_0.3_eV_of_the_conduction_band_bottom_percent": {"Hf 5d": 81, "O 2p": 9, "the rest": 10}, "shares_of_the_highest_filled_state_percent": {"O 2p": 99}, "shares_of_the_lowest_empty_state_percent": {"Hf 5d": 75, "O 2p": 13, "the rest": 12}}, "structure": {"cell": {"a": 4.838, "c": 3.22}, "sites": [["Hf", "2a", 0, 0, 0], ["O", "4f", 0.3051, 0.3051, 0]], "relaxed_in": "r²SCAN", "starting_structure": "a calculated one from the Materials Project"}, "ground_state": {"method": "r²SCAN", "program": "our DFT code", "energy_above_hull_meV_per_atom": 41, "magnetic_order": "none"}, "notes_on_the_results": {"notes": ["The remaining notes are on the crystal's structure and ground state.", "The crystal lies 41 meV per atom above another structure of this formula, a measured one (COD 1528988) in space group P2_1/c."]}, "run_times": {"this_property": ["Our DFT code, r²SCAN single point with density of states (6 atoms, 200 k-points, 2,448-point k-mesh for the density of states): 17 s on 4 vCPUs (AMD EPYC)."]}}